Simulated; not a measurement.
{"formula": "Na2TlMoF6", "space_group": "P2_1/c", "property": "magnetic ordering temperature, exchange couplings and magnons", "method": {"name": "r²SCAN+U (U = 2.7 eV on Mo) fit to collinear orders' energies, with a classical Monte Carlo", "program": "The DFT code and UppASD 6.0.2", "known_error": "On oxides and fluorides with a U it was mostly too low, and came within a quarter of the measured ordering temperature for 7 of 9 in our first test but only 1 of 11 in a second, where it gave 0.1 to 2 times the measured one, and it was far too high for a ferromagnetic iodide."}, "notes": ["These values belong to the calculated collinear order, which may well not be the real one, and another order would have others.", "The couplings are from the energies of collinear orders, with the relaxed crystal held. 17 runs were made, in cells of up to 40 atoms. The k-meshes have 16 to 36 points.", "The model leaves out anisotropy, which can hold a collinear order against a small gain.", "The Curie–Weiss temperature is much rougher than an ordering temperature, and can have the wrong sign where couplings compete.", "A coupling's neighbours are the number of such pairs that an atom of its first site has, on average.", "With the same couplings, quantum spins S would have mean-field and Curie–Weiss temperatures (S + 1)/S times as large as these classical ones.", "With a U the couplings and magnons may still be too strong. Classical spins order too low, which can hide that in the temperature.", "The values leave out spin–orbit coupling.", "The remaining notes are on the crystal's structure and ground state.", "The gap in r²SCAN+U may be too narrow, but a U on Mo or W can also open a gap in a crystal that is really a metal.", "r²SCAN+U can choose the wrong magnetic order, or give one to a crystal that really has none."], "caution": "Some of these results are doubtful; see the notes after them.", "values": {"curie_temperature_K": null, "mean_field_temperature_K": null, "curie_weiss_temperature_K": 0.11, "model_keeps_the_order": false, "magnon_bandwidth_meV": null, "mean_spins_with_what_they_induce_μB": {"Mo": 3.0}, "chief_couplings": [{"pair": "Mo–Mo", "distance_Å": 5.89, "neighbours": 2, "J_meV": 0.0}, {"pair": "Mo–Mo", "distance_Å": 6.02, "neighbours": 4, "J_meV": 0.0}, {"pair": "Mo–Mo", "distance_Å": 6.29, "neighbours": 2, "J_meV": 0.0}, {"pair": "Mo–Mo", "distance_Å": 8.43, "neighbours": 2, "J_meV": 0.01}, {"pair": "Mo–Mo", "distance_Å": 8.62, "neighbours": 2, "J_meV": 0.01}]}, "structure": {"cell": {"a": 5.892, "b": 6.289, "c": 10.266, "beta": 124.8}, "sites": [["Na", "4e", 0.2147, 0.0068, 0.7135], ["Tl", "2a", 0, 0, 0], ["Mo", "2d", 0.5, 0, 0.5], ["F", "4e", 0.1802, 0.1373, 0.4946], ["F", "4e", 0.1964, 0.7878, 0.3392], ["F", "4e", 0.4618, 0.1851, 0.3205]], "relaxed_in": "r²SCAN+U (U = 2.7 eV on Mo)", "starting_structure": "a calculated one from the Alexandria database"}, "ground_state": {"method": "r²SCAN+U", "program": "dft", "energy_above_hull_meV_per_atom": 46, "magnetic_order": "ferromagnetic", "kind_of_order_is_decided_in_this_method": false}, "notes_on_the_results": {"notes": ["They are fitted to E = −Σ J e·e over pairs of unit vectors, so a positive J favours parallel spins. There are 6 couplings, out to 8.6 Å, which take in those of longer bonds. Of the couplings, 1 is too small to tell from none, and taken as none. The fit has no separate term for one bond within that reach, at 8.62 Å, so its coupling is either missing or taken in by others. The fit misses the energies by 0.00 meV per spin, where those energies span 0.05 meV per spin.", "All of one atom's couplings add up to: Mo +0.03 meV.", "Cooled in UppASD, the model ends in another collinear order, 0.01 meV per spin below this order. That gain is 43.6% of the cooled state's energy. In that state the Mo–Mo pairs at 6.02 Å that are parallel in this order have a mean cosine of −1.00.", "In a classical Monte Carlo (UppASD) the cooled state orders at 0.15 K, against 0.20 K in mean field. Since that state isn't the collinear order that was calculated, neither of its temperatures is given as a value. The order's stiffness depends on distant couplings, which stand in for all longer ones, so the Monte Carlo's figure is rough.", "The remaining notes are on the crystal's structure and ground state.", "The crystal's relaxation moved far from the starting structure.", "The magnetic order is undecided, since the lowest states are too close to rank with confidence."]}, "run_times": {"this_property": ["r²SCAN+U single point, 16 runs (spin-polarised): from 7 s (40 atoms, 18 k-points) to 32 s (40 atoms, 16 k-points) on 16 vCPUs, summing to 5.5 min.", "r²SCAN+U single point (20 atoms, 36 k-points, spin-polarised): 35 s on 4 vCPUs (Intel Xeon).", "UppASD, classical Heisenberg Monte Carlo temperature scan with the model's ground state (2 spins and 12 couplings per cell, supercells of some thousands of spins): 18 s on 16 vCPUs (Intel Xeon).", "Together these used 94 vCPU-minutes."]}}